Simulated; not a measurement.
{"formula": "Na4MoO2N2", "space_group": "P-1", "property": "infrared spectrum", "method": {"name": "r²SCAN, from the harmonic vibrations at Γ and the Born charges", "program": "dft", "known_error": "In our tests of r²SCAN on 200 measured infrared and Raman lines of 41 crystals, half of the frequencies were within 1.6% and nine in ten within 7%, soft ones worst, but no intensity was compared with a measurement."}, "notes": ["By symmetry, the optical modes are 27Ag, seen in Raman spectra alone; and 24Au, seen in infrared spectra alone.", "Only a few kinds of bond are examined in naming a mode's motion, so it may also stretch others.", "The lines are at their harmonic, transverse frequencies. Stability away from Γ wasn't calculated. Intensities are areas, averaged over directions and for a mole of the formula as it's written. A relative one has the largest as 100, and is null where symmetry forbids the line. Only the main shares of the kinetic energy are given.", "The remaining notes are on the crystal's structure and ground state.", "The gap in r²SCAN is typically 20 to 30% too narrow, by our tests."], "structure": {"cell": {"a": 5.844, "b": 5.868, "c": 8.808, "alpha": 82.9, "beta": 71.77, "gamma": 68.94}, "sites": [["Na", "2i", 0.0205, 0.2612, 0.4422], ["Na", "2i", 0.1102, 0.7226, 0.1832], ["Na", "2i", 0.2591, 0.2384, 0.0165], ["Na", "2i", 0.445, 0.2418, 0.5988], ["Mo", "2i", 0.3413, 0.7199, 0.7626], ["O", "2i", 0.1407, 0.5162, 0.8141], ["O", "2i", 0.3477, 0.8434, 0.9468], ["N", "2i", 0.2054, 0.9622, 0.6376], ["N", "2i", 0.3446, 0.4559, 0.3535]], "relaxed_in": "r²SCAN", "starting_structure": "a calculated one from the Materials Project"}, "values": {"infrared_active_lines": 24, "strongest_line_cm-1": 809, "its_intensity_km_per_mol": 1329, "total_intensity_km_per_mol": 4224, "highest_polar_longitudinal_frequency_cm-1": 935, "lines": [{"frequency_cm-1": 88, "symmetry": "Ag", "relative_intensity": null, "raman_active": true, "kinetic_energy": "Na 45%, Mo 27%, O 16%"}, {"frequency_cm-1": 101, "symmetry": "Ag", "relative_intensity": null, "raman_active": true, "kinetic_energy": "Na 47%, O 25%, Mo 19%"}, {"frequency_cm-1": 112, "symmetry": "Au", "relative_intensity": 3, "raman_active": false, "kinetic_energy": "Na 73%, O 18%"}, {"frequency_cm-1": 117, "symmetry": "Ag", "relative_intensity": null, "raman_active": true, "kinetic_energy": "Mo 49%, Na 26%"}, {"frequency_cm-1": 125, "symmetry": "Ag", "relative_intensity": null, "raman_active": true, "kinetic_energy": "Na 63%, Mo 19%"}, {"frequency_cm-1": 131, "symmetry": "Au", "relative_intensity": 0, "raman_active": false, "kinetic_energy": "Na 56%, O 33%"}, {"frequency_cm-1": 143, "symmetry": "Ag", "relative_intensity": null, "raman_active": true, "kinetic_energy": "Mo 56%, Na 19%"}, {"frequency_cm-1": 151, "symmetry": "Au", "relative_intensity": 4, "raman_active": false, "kinetic_energy": "Na 84%"}, {"frequency_cm-1": 153, "symmetry": "Ag", "relative_intensity": null, "raman_active": true, "kinetic_energy": "Na 94%"}, {"frequency_cm-1": 156, "symmetry": "Au", "relative_intensity": 0, "raman_active": false, "kinetic_energy": "Na 72%"}, {"frequency_cm-1": 163, "symmetry": "Ag", "relative_intensity": null, "raman_active": true, "kinetic_energy": "Na 89%"}, {"frequency_cm-1": 169, "symmetry": "Au", "relative_intensity": 3, "raman_active": false, "kinetic_energy": "Na 80%"}, {"frequency_cm-1": 172, "symmetry": "Ag", "relative_intensity": null, "raman_active": true, "kinetic_energy": "Na 97%"}, {"frequency_cm-1": 176, "symmetry": "Au", "relative_intensity": 4, "raman_active": false, "kinetic_energy": "Na 80%"}, {"frequency_cm-1": 188, "symmetry": "Ag", "relative_intensity": null, "raman_active": true, "kinetic_energy": "Na 80%"}, {"frequency_cm-1": 195, "symmetry": "Au", "relative_intensity": 7, "raman_active": false, "kinetic_energy": "Na 77%"}, {"frequency_cm-1": 196, "symmetry": "Ag", "relative_intensity": null, "raman_active": true, "kinetic_energy": "Na 72%, O 18%"}, {"frequency_cm-1": 202, "symmetry": "Au", "relative_intensity": 6, "raman_active": false, "kinetic_energy": "Na 54%, N 18%, O 16%"}, {"frequency_cm-1": 207, "symmetry": "Ag", "relative_intensity": null, "raman_active": true, "kinetic_energy": "Na 61%, O 22%, N 16%"}, {"frequency_cm-1": 213, "symmetry": "Au", "relative_intensity": 4, "raman_active": false, "kinetic_energy": "Na 79%"}, {"frequency_cm-1": 229, "symmetry": "Au", "relative_intensity": 6, "raman_active": false, "kinetic_energy": "Na 87%"}, {"frequency_cm-1": 230, "symmetry": "Ag", "relative_intensity": null, "raman_active": true, "kinetic_energy": "Na 73%"}, {"frequency_cm-1": 236, "symmetry": "Ag", "relative_intensity": null, "raman_active": true, "kinetic_energy": "Na 83%"}, {"frequency_cm-1": 237, "symmetry": "Au", "relative_intensity": 5, "raman_active": false, "kinetic_energy": "Na 54%, O 23%, N 16%"}, {"frequency_cm-1": 242, "symmetry": "Au", "relative_intensity": 9, "raman_active": false, "kinetic_energy": "Na 82%"}, {"frequency_cm-1": 249, "symmetry": "Ag", "relative_intensity": null, "raman_active": true, "kinetic_energy": "Na 84%"}, {"frequency_cm-1": 250, "symmetry": "Au", "relative_intensity": 8, "raman_active": false, "kinetic_energy": "Na 81%"}, {"frequency_cm-1": 260, "symmetry": "Ag", "relative_intensity": null, "raman_active": true, "kinetic_energy": "Na 79%, O 18%"}, {"frequency_cm-1": 264, "symmetry": "Au", "relative_intensity": 3, "raman_active": false, "kinetic_energy": "Na 56%, O 33%"}, {"frequency_cm-1": 266, "symmetry": "Ag", "relative_intensity": null, "raman_active": true, "kinetic_energy": "Na 77%"}, {"frequency_cm-1": 270, "symmetry": "Ag", "relative_intensity": null, "raman_active": true, "kinetic_energy": "Na 56%, O 26%, N 15%"}, {"frequency_cm-1": 280, "symmetry": "Au", "relative_intensity": 1, "raman_active": false, "kinetic_energy": "Na 45%, N 30%, O 23%"}, {"frequency_cm-1": 282, "symmetry": "Ag", "relative_intensity": null, "raman_active": true, "kinetic_energy": "Na 42%, N 31%, O 23%"}, {"frequency_cm-1": 334, "symmetry": "Au", "relative_intensity": 2, "raman_active": false, "kinetic_energy": "O 68%"}, {"frequency_cm-1": 342, "symmetry": "Ag", "relative_intensity": null, "raman_active": true, "kinetic_energy": "O 85%"}, {"frequency_cm-1": 361, "symmetry": "Au", "relative_intensity": 5, "raman_active": false, "kinetic_energy": "N 47%, O 41%"}, {"frequency_cm-1": 372, "symmetry": "Ag", "relative_intensity": null, "raman_active": true, "kinetic_energy": "O 47%, N 43%"}, {"frequency_cm-1": 381, "symmetry": "Ag", "relative_intensity": null, "raman_active": true, "kinetic_energy": "N 55%, O 40%"}, {"frequency_cm-1": 384, "symmetry": "Au", "relative_intensity": 5, "raman_active": false, "kinetic_energy": "N 50%, O 39%"}, {"frequency_cm-1": 396, "symmetry": "Au", "relative_intensity": 5, "raman_active": false, "kinetic_energy": "N 68%, O 23%"}, {"frequency_cm-1": 410, "symmetry": "Ag", "relative_intensity": null, "raman_active": true, "kinetic_energy": "N 73%, O 15%"}, {"frequency_cm-1": 445, "symmetry": "Ag", "relative_intensity": null, "raman_active": true, "kinetic_energy": "N 89%"}, {"frequency_cm-1": 451, "symmetry": "Au", "relative_intensity": 4, "raman_active": false, "kinetic_energy": "N 89%"}, {"frequency_cm-1": 668, "symmetry": "Au", "relative_intensity": 59, "raman_active": false, "kinetic_energy": "O 80%, Mo 17%", "motion": "stretches Mo–O"}, {"frequency_cm-1": 688, "symmetry": "Ag", "relative_intensity": null, "raman_active": true, "kinetic_energy": "O 81%, Mo 18%", "motion": "stretches Mo–O"}, {"frequency_cm-1": 696, "symmetry": "Au", "relative_intensity": 61, "raman_active": false, "kinetic_energy": "O 80%, Mo 18%", "motion": "stretches Mo–O"}, {"frequency_cm-1": 737, "symmetry": "Ag", "relative_intensity": null, "raman_active": true, "kinetic_energy": "O 84%", "motion": "stretches Mo–O"}, {"frequency_cm-1": 809, "symmetry": "Au", "relative_intensity": 100, "raman_active": false, "kinetic_energy": "N 81%, Mo 18%", "motion": "stretches Mo–N"}, {"frequency_cm-1": 811, "symmetry": "Ag", "relative_intensity": null, "raman_active": true, "kinetic_energy": "N 81%, Mo 18%", "motion": "stretches Mo–N"}, {"frequency_cm-1": 919, "symmetry": "Au", "relative_intensity": 14, "raman_active": false, "kinetic_energy": "N 88%", "motion": "stretches Mo–N"}, {"frequency_cm-1": 931, "symmetry": "Ag", "relative_intensity": null, "raman_active": true, "kinetic_energy": "N 91%", "motion": "stretches Mo–N"}]}, "ground_state": {"method": "r²SCAN", "program": "dft", "energy_above_hull_meV_per_atom": 0, "magnetic_order": "none"}, "notes_on_the_results": {"notes": ["The Born charges, as means over directions and each element's atoms, are 1.06 for Na, 2.79 for Mo, −1.68 for O and −1.84 for N. A line's dipole needn't follow from the mean Born charges, since their principal values run from 0.57 to 1.41 for Na, from −3.21 to −0.81 for O and from −3.41 to −0.94 for N."]}, "run_times": {"this_property": ["r²SCAN DFPT Γ-point phonons, permittivity and Born charges with their ground state (18 atoms, 60 k-points, further k-points of its own for the field's response): 1.9 min on 16 vCPUs (Intel Xeon)."]}}